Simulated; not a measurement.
{"formula": "Ba3Tm4O9", "space_group": "R32", "property": "refractive index and optical absorption", "method": {"name": "r²SCAN by independent particles, moved to HSE06's gap, without excitons, local fields, phonons or spin–orbit coupling", "program": "our DFT code"}, "notes": ["The 4f electrons of Tm are held in the core, so every transition from or to them is missing, and the real crystal can absorb light below these onsets.", "The remaining notes are on the crystal's structure and ground state.", "A real form can lie above another if it is made at high pressure or temperature. DFT can also misrank two forms, as r²SCAN puts rutile above anatase, and hcp Co above bcc.", "Tm is calculated as trivalent, with its 4f electrons held in the core, so their moment and levels are left out. Its PAW file is pslibrary's, regenerated with an added f projector that was set by agreement with VASP.", "Tm's empty 4f level may really lie below the conduction band, and narrow the gap.", "The gap in r²SCAN is usually too narrow, unless a real 4f level lies inside it."], "structure": {"cell": {"a": 6.012, "c": 24.972}, "sites": [["Ba", "3a", 0, 0, 0], ["Ba", "6c", 0, 0, 0.418], ["Tm", "6c", 0, 0, 0.1571], ["Tm", "6c", 0, 0, 0.2819], ["O", "9d", 0.5519, 0, 0], ["O", "18f", 0.0129, 0.4593, 0.4438]], "relaxed_in": "r²SCAN", "starting_structure": "a measured one from the Crystallography Open Database"}, "values": {"refractive_index_at_long_wavelengths": 1.93, "electronic_permittivity": 3.74, "refractive_index_at_589_nm": 1.97, "refractive_index_at_589_nm_by_polarisation": {"across c": 1.96, "along c": 1.99}, "birefringence_at_long_wavelengths": 0.033, "birefringence_at_589_nm": 0.038, "abbe_number": 38, "onset_of_direct_absorption_at_1_per_μm_eV": 4.93, "onset_above_band_gap_eV": 0.15, "onset_of_direct_absorption_at_10_per_μm_eV": 5.16, "direct_absorption_at_589_nm_per_μm": 0, "efficiency_of_an_ideal_solar_cell_0.5_μm_thick_by_direct_absorption_percent": 0.0}, "ground_state": {"method": "r²SCAN", "program": "our DFT code", "energy_above_hull_meV_per_atom": 10, "magnetic_order_without_4f_moments": "none"}, "notes_on_the_results": {"notes": ["Every transition is moved up by 0.90 eV, which makes the least direct gap 4.79 eV, as in HSE06. That is also its band gap.", "The transition across r²SCAN's least direct gap, at Γ, is weak: its Kane energy 2|p|²/m is 0.85 eV, as a mean over polarisations (0.00 across c and 2.5 along c). The first transition at that point whose mean Kane energy is 1 eV or more lies 1.48 eV higher.", "Some polarisation reaches 1 per μm at 4.81 eV, and at 5.03 eV all of them do, a spread of 0.21 eV. By axis, it is first reached at 5.03 eV across c and 4.81 eV along c.", "Up to 12 eV, the mean ε₂, smoothed, has peaks of 0.98 at 5.3 eV, 4.8 at 7.4 eV and 4.6 at 9.8 eV.", "The onsets share the error of HSE06's gap. In our tests on crystals other than halides to which it gave 4 to 6 eV, HSE06 missed 14 measured band gaps by 0.4 eV on average, nearly always too narrow, and 28 edges of absorption by as much, either way.", "The remaining notes are on the crystal's structure and ground state.", "The crystal's relaxation began in space group R3 with 16 atoms in the primitive cell, and ended within 0.03 Å of the higher symmetry of space group R32.", "The crystal lies 10 meV per atom above another structure of this formula, one from our own calculations in space group R3."], "on_the_method": {"known_error": "We have no test with 4f electrons held in the core, and in our tests on 54 other crystals with direct gaps over 1.2 eV, it missed the refractive index measured below the gap by 3% on average."}}, "run_times": {"this_property": ["Our DFT code, HSE06 single point with band energies (16 atoms, 25 k-points, bands at 7 k-points): 3.2 min on 16 vCPUs (Intel Xeon).", "Our DFT code, r²SCAN single point with independent-particle optics, 2 runs (16 atoms, 81 k-points): 25 s (1 k-point for the optics, 65 empty bands) and 5.2 min (89 empty bands) on 4 vCPUs (AMD EPYC).", "Together these used 74 vCPU-minutes."]}}